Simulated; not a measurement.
{"formula": "Zn4TeSe3", "space_group": "R3m", "property": "spin–orbit splittings at the band edges", "method": {"name": "r²SCAN with spin–orbit coupling", "program": "dft", "known_error": "In our tests on 11 semiconductors with no atom heavier than tellurium, r²SCAN's split-off energies were typically 5% under the measured ones (in Carrier and Wei, arXiv:cond-mat/0403409), while its gaps are usually too narrow, and its spin splittings have had only one test against measurement (Sakano et al., arXiv:1205.3005)."}, "notes": ["The bands, and so the gap, were made self-consistent with spin–orbit coupling, with no atom moved.", "The remaining notes are on the crystal's structure and ground state.", "Without spin–orbit coupling, a narrow gap in r²SCAN+rVV10 of a compound of Sb, Te, Hg or Tl can be too wide as well as too narrow.", "With spin–orbit coupling a gap in r²SCAN+rVV10 is usually too narrow, so it needn't be nearer the real one than the gap without."], "structure": {"cell": {"a": 4.069, "c": 39.845}, "sites": [["Zn", "3a", 0, 0, 0], ["Zn", "3a", 0, 0, 0.2418], ["Zn", "3a", 0, 0, 0.4942], ["Zn", "3a", 0, 0, 0.7469], ["Te", "3a", 0, 0, 0.3076], ["Se", "3a", 0, 0, 0.061], ["Se", "3a", 0, 0, 0.5556], ["Se", "3a", 0, 0, 0.8083]], "relaxed_in": "r²SCAN+rVV10", "starting_structure": "a calculated one from the Alexandria database"}, "values": {"r²SCAN_gap_without_the_coupling_eV": 1.05, "r²SCAN_gap_with_the_coupling_eV": 0.78, "valence_top_at": "Γ", "conduction_bottom_at": "Γ", "valence_spin_splitting_meV": 0, "valence_spin_splitting_coefficient_α_eV_Å": "under 0.05", "conduction_spin_splitting_meV": 0, "conduction_spin_splitting_coefficient_α_eV_Å": 0.08}, "ground_state": {"method": "r²SCAN+rVV10", "program": "dft", "energy_above_hull_meV_per_atom": 23, "magnetic_order": "none"}, "notes_on_the_results": {"notes": ["Without the coupling, neither edge is a threefold level that lies clear of the other bands, so no split-off energy is given.", "Spins at the valence edge: the band's two branches lie within 1 meV of each other. Near Γ they have no splitting that is linear in k, or one with a coefficient under 0.05 eV Å.", "Spins at the conduction edge: the band's two branches lie within 1 meV of each other. Near Γ they part by 2αk, with a linear coefficient α of 0.08 eV Å across [0 0 1] and next to nothing along it. The spins circle round the point at right angles to k, in Rashba's pattern. Their component along any one axis makes up at most 50% of their squared length, with each direction of k weighted by its splitting squared."]}, "run_times": {"this_property": ["r²SCAN single point, 2 runs (8 atoms): 5 s (64 k-points) and 13 s (256 k-points) on 4 vCPUs (AMD EPYC).", "r²SCAN single point with band energies, 2 runs (8 atoms, 64 k-points): 6 s (bands at 3 k-points) and 16 s (bands at 48 k-points) on 4 vCPUs (AMD EPYC).", "r²SCAN+SOC single point with band energies (8 atoms, 64 k-points, with a search for the band edges): 72 s on 16 vCPUs (AMD EPYC).", "Together these used 22 vCPU-minutes."]}}